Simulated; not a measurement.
{"formula": "MgV2O2(PO4)2", "space_group": "P1", "property": "band gap and magnetic moments under pressure", "method": {"name": "r²SCAN+U (U = 1 eV on V), from cells of slightly less and more volume with the shape and atoms relaxed, at 0 K", "program": "dft", "known_error": "In our tests of r²SCAN on nine mostly stiff crystals without moments, the gap's dE/d ln V was on average 1.0 eV from the measured one and its dE/dP 7 meV per GPa, though a soft crystal's error per GPa can be many times that, and those tests say nothing of a magnet's slopes."}, "notes": ["The remaining notes are on the crystal's structure and ground state.", "r²SCAN+U can choose the wrong magnetic order, or give one to a crystal that really has none.", "A U can give moments to a compound with one d electron that really has none, as it does the metal SrVO₃, and VO₂, whose ions really pair."], "caution": "Some of these results are doubtful; see the notes after them.", "values": {"gap_slope_with_pressure_meV_per_GPa": -7.9, "gap_slope_with_log_volume_eV": 0.86, "least_direct_gap_slope_with_log_volume_eV": 0.7, "log_moment_slope_with_log_volume": 0.33, "hydrostatic_bulk_modulus_GPa": 108}, "structure": {"cell": {"a": 5.191, "b": 5.318, "c": 6.967, "alpha": 107.39, "beta": 107.39, "gamma": 97.47}, "sites": [["Mg", "1a", 0, 0, 0], ["V", "1a", 0.7465, 0.3701, 0.7959], ["V", "1a", 0.7431, 0.4009, 0.308], ["P", "1a", 0.08, 0.0162, 0.5346], ["P", "1a", 0.4232, 0.7467, 0.0335], ["O", "1a", 0.0549, 0.7128, 0.4342], ["O", "1a", 0.1155, 0.6382, 0.8826], ["O", "1a", 0.3809, 0.1558, 0.6813], ["O", "1a", 0.4276, 0.0519, 0.1293], ["O", "1a", 0.4903, 0.6052, 0.1947], ["O", "1a", 0.6312, 0.7173, 0.9126], ["O", "1a", 0.6759, 0.4284, 0.5303], ["O", "1a", 0.8449, 0.3234, 0.0402], ["O", "1a", 0.906, 0.0606, 0.6851], ["O", "1a", 0.985, 0.1319, 0.353]], "relaxed_in": "r²SCAN+U (U = 1 eV on V)", "starting_structure": "a calculated one from the Materials Project"}, "ground_state": {"method": "r²SCAN+U", "program": "dft", "energy_above_hull_meV_per_atom": 33, "band_gap_eV": 0.98, "magnetic_order": "ferromagnetic", "kind_of_order_is_decided_in_this_method": false}, "notes_on_the_results": {"notes": ["With 2% less and more volume (steps of 0.02 in ln V), and the shape and atoms relaxed, in the same magnetic order, the pressure changes by +2.23 and −2.10 GPa, which is a bulk modulus of 108 GPa. Each 1% of volume changes a by 0.31%, b by 0.33% and c by 0.38%, and the angles too.", "The r²SCAN+U gap changes by −14 meV when squeezed and by +20 meV when stretched, so dE/d ln V is 0.86 eV and dE/dP is −7.9 meV per GPa.", "The least direct gap changes by −11 meV when squeezed and by +17 meV when stretched, so its dE/d ln V is 0.70 eV and its dE/dP is −6.5 meV per GPa.", "The integral of the spin density's size, which is 0.17 μB per atom, changes by −0.64% when squeezed and by +0.68% when stretched, so d ln m/d ln V is 0.33. The net moment doesn't change.", "A slope of under 1 eV in the volume is within the method's error, so even its sign is unsure.", "The remaining notes are on the crystal's structure and ground state.", "The crystal lies 33 meV per atom above another structure of this formula, one built by analogy with a form of NiV₂P₂O₁₀, in space group P2_1/c.", "The magnetic order is undecided, since the lowest states are too close to rank with confidence.", "The gap depends on the order: in r²SCAN+U and on the same k-points, another state, with opposed spins and no net moment, has a gap that is 0.18 eV wider."]}, "run_times": {"this_property": ["r²SCAN+U relaxation in a fixed cell, 11 runs (15 atoms, 245 k-points, spin-polarised): from 41 s (2 steps) to 5.6 min (7 steps) on 16 vCPUs, summing to 28 min.", "r²SCAN+U single point with band energies, 3 runs (15 atoms, 245 k-points, spin-polarised): from 21 s to 46 s (both of those: bands at 96 k-points) on 16 vCPUs, summing to 1.8 min.", "Together these used 7.9 vCPU-hours."]}}